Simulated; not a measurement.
{"formula": "Co2B", "space_group": "I4/mcm", "property": "relaxed structure and ground state", "method": {"name": "r²SCANh", "program": "dft", "in_general": "The crystal is relaxed with density functional theory in a plane-wave PAW code, using r²SCANh, a hybrid of r²SCAN with a tenth of exact exchange, with spin. DFT starts from a learned potential's guess (PET-MAD or PET-OMat) where that lies near the starting structure, and from the starting structure too where the guess goes far. A few collinear magnetic orders are tried wherever a moment survives, and the relaxation keeps the starting symmetry unless such an order lowers it. All this is at 0 K, for perfectly ordered crystals, without zero-point energy, spin–orbit coupling, a Hubbard U or long-range dispersion forces. Here r²SCAN relaxes each crystal first and searches its magnetic orders. r²SCANh then relaxes it again on a coarser k-mesh, and its energy is corrected to the usual mesh by the change that r²SCAN shows between the two. That leaves an error of about 2 meV per atom in an insulator, and up to 20 in a metal. Where both functionals give a crystal no moments and a gap of over 0.15 eV, and r²SCAN shows that the coarser mesh displaces its structure, that is corrected in the same way.", "caveats": ["In a magnetic alloy or element, r²SCANh has several states of the d orbitals, and one of lower symmetry may lie below this one. In our tests in HSE06 one did in four of eight such metals, by 0.04 to 0.21 eV per atom. Opposed spins can themselves lower the symmetry and reach such a state, so the difference between the two orders may be off by as much.", "The hcp Co that was compared keeps the crystal's symmetry. In our tests in HSE06, a state of its d orbitals with lower symmetry lay up to 0.11 eV per atom below that, though still above fcc Co."]}, "notes": ["In a magnetic alloy or element, r²SCANh has several states of the d orbitals, and one of lower symmetry may lie below this one. In our tests in HSE06 one did in four of eight such metals, by 0.04 to 0.21 eV per atom. Opposed spins can themselves lower the symmetry and reach such a state, so the difference between the two orders may be off by as much.", "r²SCANh began from r²SCAN's result, and ran on a coarser k-mesh. Its energy is corrected to the usual mesh by the change that r²SCAN shows between the two, which in a metal leaves it uncertain by 5 to 20 meV per atom.", "The hcp Co that was compared keeps the crystal's symmetry. In our tests in HSE06, a state of its d orbitals with lower symmetry lay up to 0.11 eV per atom below that, though still above fcc Co."], "structure": {"cell": {"a": 4.911, "c": 4.273}, "sites": [["Co", "8h", 0.1688, 0.6688, 0], ["B", "4a", 0, 0, 0.25]], "relaxed_in": "r²SCANh", "starting_structure": "a measured one from the Crystallography Open Database", "before_relaxation": {"space_group": "I4/mcm", "cell": {"a": 5.016, "c": 4.22}, "sites": [["Co", "8h", 0.1663, 0.6663, 0], ["B", "4a", 0, 0, 0.25]]}}, "values": {"volume_Å3_per_atom": 8.59, "density_g_per_cm3": 8.3, "formation_energy_eV_per_atom": -0.09, "band_gap_eV": 0.0, "magnetic_order": "ferromagnetic", "net_spin_moment_μB_per_formula_unit": 2.88, "largest_atomic_spin_moment_μB": 1.59}, "measured": ["Measured at an unlisted temperature: a = 5.016 Å and c = 4.220 Å (Anisotropy in single-crystal refractory compounds, Proceedings of an international symposium 1, 3, 1968; COD 1511063). The relaxed volume is 2.9% smaller. In the measured cell, the relaxed fractional coordinates put every atom within 0.02 Å of its measured place."], "notes_on_the_results": {"notes": ["Relaxed Co₂B: space group I4/mcm, 6 atoms in the primitive cell, 8.59 Å³ per atom, 8.30 g/cm³", "Neighbours: Co has 4 B at 2.12 Å and 11 Co at 2.34 to 2.70 Å. B has 8 Co at 2.12 Å and 2 B at 2.14 Å.", "Formation energy: −0.090 eV per atom, from ferromagnetic fcc Co (space group Fm-3m; r²SCANh puts this form 136 meV per atom lower than hcp Co) and α-rhombohedral B (space group R-3m).", "Magnetism: ferromagnetic, with a net moment of 2.88 μB per formula unit (μ₀M = 1.305 T). The moments within atomic spheres, whose radii are about 0.4 of each atom's shortest bond and so grow with it, are Co 1.59, B −0.09 μB. r²SCAN searched the magnetic orders from ten collinear starts, and its best with opposed spins was then relaxed in r²SCANh too. In r²SCANh that lies 42 meV per Co above parallel spins, give or take 30 on these k-meshes. In r²SCAN itself, the best order with opposed spins lies 46 meV per Co above parallel spins.", "r²SCAN had relaxed the crystal to 8.59 Å³ per atom.", "Band gap (r²SCANh): none, so it is a metal."]}, "run_times": {"this_calculation": ["r²SCAN single point, 15 runs: from 4 s (6 atoms, 576 k-points, light settings) to 34 s (12 atoms, 864 k-points, spin-polarised) on 4 vCPUs, summing to 3.4 min.", "r²SCAN single point (12 atoms, 864 k-points, spin-polarised): 22 s on 16 vCPUs (Intel Xeon).", "r²SCAN relaxation, 4 runs (spin-polarised): from 14 s (6 atoms, 9×9×9 k-mesh, 6 steps) to 48 s (24 atoms, 192 k-points, 7 steps) on 4 vCPUs (Intel Xeon 6975P-C), summing to 1.8 min.", "r²SCAN relaxation (12 atoms, 360 k-points, spin-polarised, 8 steps): 17 s on 16 vCPUs (Intel Xeon Platinum 8375C).", "r²SCAN single point (6 atoms, 576 k-points, spin-polarised, light settings): 3.1 min on 4 vCPUs (Intel Xeon 6975P-C).", "r²SCANh single point, 6 runs (spin-polarised): from 27 s (6 atoms, 6×6×6 k-mesh) to 4.3 min (12 atoms, 108 k-points) on 16 vCPUs, summing to 11 min.", "r²SCANh relaxation, 2 runs (spin-polarised): 71 s (6 atoms, 6×6×6 k-mesh, 4 steps) and 8.2 min (12 atoms, 108 k-points, 5 steps) on 16 vCPUs (AMD EPYC).", "Together these used 6.1 vCPU-hours."]}}